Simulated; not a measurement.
{"formula": "Tm2Fe3Si5", "space_group": "P4/mnc", "property": "magnetic moments under pressure", "method": {"name": "r²SCAN, from cells of slightly less and more volume with the shape and atoms relaxed, at 0 K", "program": "our DFT code", "known_error": "In our tests of r²SCAN on three strongly magnetic metals, the net moment's fall with pressure was within 12% of the measured one in two of them, but three times too small in YFe₂, and in 29 crystals whose d ln m/d ln V was 1 or more, another meta-GGA found no magnetic order in half, and typically differed by a factor of two in the rest; none of those tests used our PAW files with 4f in the core."}, "notes": ["The remaining notes are on the crystal's structure and ground state.", "Tm is calculated as trivalent, with its 4f electrons held in the core, so their moment and levels are left out. Its PAW file is pslibrary's, regenerated with an added f projector that was set by agreement with VASP.", "r²SCAN can give a metal moments that are too large, or that the real one lacks, and can choose the wrong order."], "caution": "Some of these results are doubtful; see the notes after them.", "values": {"log_moment_slope_with_log_volume": 7.47, "hydrostatic_bulk_modulus_GPa": 146}, "structure": {"cell": {"a": 10.24, "c": 5.414}, "sites": [["Tm", "8h", 0.0687, 0.2373, 0], ["Fe", "4d", 0, 0.5, 0.25], ["Fe", "8h", 0.3549, 0.6241, 0], ["Si", "4e", 0, 0, 0.2668], ["Si", "8g", 0.1779, 0.6779, 0.25], ["Si", "8h", 0.1794, 0.4784, 0]], "relaxed_in": "r²SCAN", "starting_structure": "a calculated one from the Materials Project"}, "ground_state": {"method": "r²SCAN", "program": "our DFT code", "energy_above_hull_meV_per_atom": 0, "magnetic_order_without_4f_moments": "antiferromagnetic", "kind_of_order_is_decided_in_this_method": false}, "notes_on_the_results": {"notes": ["With 2% less and more volume (steps of 0.02 in ln V), and the shape and atoms relaxed, in the same magnetic order, the pressure changes by +3.04 and −2.79 GPa, which is a bulk modulus of 146 GPa. Each 1% of volume changes a by 0.27% and c by 0.45%.", "The integral of the spin density's size, which is 0.20 μB per atom, changes by −15.97% when squeezed and by +13.92% when stretched, so d ln m/d ln V is 7.47.", "Its elastic constants didn't settle whether the structure is mechanically stable, and these results are for it with its symmetry kept.", "The remaining notes are on the crystal's structure and ground state.", "The magnetic order is undecided, since the lowest states are too close to rank with confidence.", "In its magnetic order, a distortion shifts atoms by up to 0.02 Å, which is averaged out in the structure that is given."]}, "run_times": {"this_property": ["Our DFT code, r²SCAN relaxation in a fixed cell, 6 runs (40 atoms, 160 k-points, spin-polarised): from 2.6 min (2 steps) to 4.7 min (3 steps) on 16 vCPUs, summing to 22 min."]}}